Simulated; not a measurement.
{"material": "amorphous Si₉₀B₁₀ oxynitride with 85% N", "family": "silicate glasses and oxynitrides", "design": {"base": "Si", "second": "B", "second_percent": 10, "third": null, "third_percent": 0, "fourth": null, "fourth_percent": 0, "nitrogen": 85}, "nominal_atomic_percent": {"B": 4.22, "N": 49.11, "O": 8.67, "Si": 38.0}, "method": "One cell of this glass, which learned potentials quenched from the melt and DFT then relaxed. One cell's values scatter about the glass's. Springs kept the hot anions from pairing. So fast a quench leaves more disorder than a real glass has, and the composition may really crystallise or unmix. VASP then calculated the cells in r²SCAN+rVV10 at one k-point, without spin. A cell counts as relaxed if no force is over 0.15 eV/Å. A learned potential proposes how the ions follow a strain or a field, and directions in which it slides are pinned. That can leave one cell's modulus a fifth too high. The moduli are Voigt's averages, an upper bound. Neighbours are counted within 1.32 times the cation's usual distance to its three nearest anions, and their means are over the cations. The mean bond length averages each kind of bond's median. The formation energy is from the elements' crystals and molecules, whose runs had their own cutoff and k-meshes, with no correction. The electrons' responses are plain r²SCAN's. The spectrum is of independent electrons on a finer mesh, with the empty bands raised by HSE06's shift. Tauc's line is fitted where α is 30,000 to 200,000 per cm, and no gap is given where it ends well below the cells' lowest transitions. The index is at 633 nm, from ε∞ in a finite field, with that spectrum's dispersion.", "check_against_measurements": {"summary": "Against measurements on dense films and bulk glasses of oxides and oxynitrides, this method's mean error, and its root-mean-square error in a change, were: density 1% low and 5% (45 cases); Young's modulus 18% low and 21% (29 cases); index 1% high and 3% (34 cases); dielectric constant κ 3% low and 37% (76 cases); Tauc gap 13% low and 23% (31 cases, and 1 with no value). Over amorphous materials of all sorts, they were 1% high and 2% for 50 bond lengths, and 1% high and 13% for 53 coordination numbers. No formation energy or thermal conductivity was compared.", "properties": {"density": {"bar": "met", "least_change_taken_as_resolved": "12%"}, "Young's modulus": {"bar": "missed, with an error in a change of 21% (23% among films), against a bar of 11% and 64% for predicting no change", "least_change_taken_as_resolved": "26%"}, "refractive index": {"bar": "missed, with an error in a change of 4.1% among films, against a bar of 3.5% and 19% for predicting no change", "least_change_taken_as_resolved": "7%"}, "dielectric constant κ": {"bar": "missed, with an error in a change of 37% (45% among films), against a bar of 15% and 90% for predicting no change", "least_change_taken_as_resolved": "45%"}, "Tauc gap": {"bar": "missed, with an error in a change of 23%, against a bar of 9% and 39% for predicting no change", "least_change_taken_as_resolved": "26%"}, "mean bond length": {"bar": "missed, with an error in a change of 2.7% among films, against a bar of 2% and 22% for predicting no change", "least_change_taken_as_resolved": "4%"}, "mean coordination number": {"bar": "missed, with an error in a change of 13% (15% among films), against a bar of 10% and 69% for predicting no change", "least_change_taken_as_resolved": "17%"}}}, "atoms_in_the_cell": {"B": 4, "N": 50, "O": 9, "Si": 39}, "density_g_per_cm3": 2.831, "youngs_modulus_gpa": 214.555, "mean_coordination": 3.93, "mean_bond_length_angstrom": 1.704, "formation_energy_ev_per_atom": -1.258, "bulk_modulus_gpa": 145.618, "shear_modulus_gpa": 85.519, "failures": [], "structure_from_the_learned_potential": {"cubic_cell_side_angstrom": 10.531, "positions_angstrom": {"B": [[2.064, 7.798, 0.618], [2.018, 0.3, 4.266], [5.017, 6.561, 2.812], [6.149, 8.658, 9.186]], "N": [[9.517, 4.48, 2.555], [8.765, 4.758, 7.865], [5.384, 8.296, 8.01], [3.54, 2.941, 0.953], [5.929, 1.267, 4.5], [0.645, 10.415, 8.058], [9.379, 4.151, 10.504], [10.204, 10.509, 2.421], [5.67, 2.292, 9.306], [7.499, 9.796, 1.483], [5.679, 0.407, 7.154], [0.763, 8.244, 1.072], [7.01, 2.735, 7.017], [1.847, 2.94, 6.292], [3.445, 7.185, 3.386], [5.659, 5.136, 8.247], [5.558, 6.685, 4.249], [6.794, 7.371, 9.599], [9.732, 2.052, 6.656], [1.833, 4.864, 2.361], [8.671, 1.281, 0.559], [8.72, 7.03, 1.324], [6.043, 2.513, 1.773], [7.238, 6.758, 6.508], [8.413, 1.387, 3.382], [1.565, 6.133, 5.2], [7.1, 5.137, 1.028], [4.75, 5.159, 2.176], [1.728, 7.383, 7.797], [7.51, 8.58, 3.813], [10.388, 7.951, 3.603], [6.375, 10.002, 9.668], [2.113, 9.716, 3.256], [8.933, 4.392, 5.516], [0.329, 2.729, 3.872], [5.821, 7.465, 1.831], [4.86, 9.723, 2.861], [6.995, 3.818, 3.603], [0.722, 0.602, 4.89], [3.225, 1.109, 4.556], [2.24, 0.461, 10.505], [10.145, 6.648, 9.571], [4.546, 9.273, 5.405], [3.337, 4.025, 4.11], [0.94, 4.761, 8.678], [4.608, 2.87, 6.475], [3.044, 9.972, 7.737], [2.418, 2.385, 8.897], [8.258, 0.551, 8.574], [8.222, 6.251, 3.96]], "O": [[3.868, 6.958, 6.248], [1.216, 8.749, 5.787], [9.83, 6.982, 6.212], [2.989, 4.922, 7.387], [9.207, 9.163, 10.125], [3.201, 8.413, 1.037], [2.249, 6.729, 10.325], [0.716, 2.713, 1.07], [10.311, 2.112, 9.169]], "Si": [[8.032, 10.306, 10.22], [10.14, 1.147, 3.66], [6.544, 0.806, 8.558], [8.786, 5.158, 1.194], [8.606, 0.393, 2.001], [2.251, 2.104, 0.094], [0.638, 9.139, 2.566], [2.004, 3.677, 7.868], [2.174, 0.554, 8.811], [6.19, 4.252, 2.14], [4.628, 9.569, 7.136], [8.781, 7.574, 3.107], [1.254, 6.415, 9.096], [5.606, 3.587, 7.806], [0.429, 7.47, 5.159], [3.412, 8.835, 2.56], [6.411, 8.968, 2.489], [6.174, 6.684, 8.002], [0.552, 2.198, 5.57], [7.049, 7.152, 4.82], [5.107, 2.422, 0.36], [3.308, 2.788, 5.351], [8.705, 5.835, 6.505], [9.817, 0.97, 8.051], [9.843, 7.832, 0.202], [5.88, 1.766, 6.144], [2.457, 5.591, 3.864], [8.469, 4.6, 3.939], [8.593, 3.339, 6.816], [4.341, 7.641, 4.889], [9.832, 4.993, 9.112], [4.649, 0.114, 4.312], [1.579, 9.107, 7.341], [2.492, 6.295, 6.701], [9.76, 2.478, 0.091], [0.522, 3.752, 2.537], [6.871, 2.124, 3.348], [3.437, 4.071, 2.321], [6.851, 6.813, 0.657]]}}, "structure_relaxed_by_dft": {"cubic_cell_side_angstrom": 10.516, "positions_angstrom": {"B": [[2.075, 7.776, 0.61], [2.018, 0.303, 4.261], [5.023, 6.546, 2.803], [6.123, 8.653, 9.181]], "N": [[9.516, 4.494, 2.555], [8.748, 4.755, 7.855], [5.366, 8.282, 8.002], [3.533, 2.916, 0.979], [5.934, 1.266, 4.497], [0.642, 10.41, 8.05], [9.364, 4.137, 10.495], [10.204, 10.493, 2.412], [5.659, 2.294, 9.287], [7.507, 9.766, 1.471], [5.671, 0.402, 7.14], [0.771, 8.227, 1.055], [7.001, 2.74, 7.014], [1.846, 2.931, 6.288], [3.426, 7.174, 3.377], [5.616, 5.135, 8.25], [5.543, 6.669, 4.248], [6.775, 7.361, 9.589], [9.706, 2.041, 6.632], [1.828, 4.877, 2.353], [8.672, 1.265, 0.544], [8.704, 7.037, 1.333], [6.044, 2.483, 1.768], [7.215, 6.752, 6.514], [8.411, 1.384, 3.364], [1.546, 6.125, 5.194], [7.107, 5.133, 1.02], [4.753, 5.144, 2.161], [1.717, 7.375, 7.793], [7.487, 8.572, 3.813], [10.376, 7.945, 3.59], [6.346, 9.995, 9.668], [2.12, 9.707, 3.248], [8.926, 4.387, 5.511], [0.335, 2.721, 3.859], [5.815, 7.457, 1.833], [4.86, 9.719, 2.851], [6.995, 3.817, 3.588], [0.726, 0.601, 4.886], [3.229, 1.113, 4.554], [2.263, 0.447, 10.502], [10.137, 6.621, 9.572], [4.546, 9.263, 5.394], [3.321, 4.02, 4.1], [0.936, 4.744, 8.66], [4.606, 2.872, 6.469], [3.034, 9.96, 7.721], [2.417, 2.381, 8.898], [8.231, 0.55, 8.555], [8.216, 6.253, 3.97]], "O": [[3.842, 6.97, 6.241], [1.212, 8.74, 5.782], [9.805, 6.987, 6.212], [2.982, 4.916, 7.369], [9.192, 9.139, 10.086], [3.209, 8.404, 1.024], [2.262, 6.689, 10.317], [0.721, 2.698, 1.066], [10.286, 2.122, 9.136]], "Si": [[8.016, 10.283, 10.194], [10.131, 1.133, 3.656], [6.515, 0.815, 8.555], [8.791, 5.164, 1.192], [8.607, 0.387, 1.985], [2.253, 2.094, 0.116], [0.653, 9.125, 2.55], [2.01, 3.663, 7.857], [2.176, 0.549, 8.807], [6.192, 4.239, 2.119], [4.619, 9.553, 7.124], [8.764, 7.573, 3.107], [1.262, 6.393, 9.086], [5.589, 3.581, 7.809], [0.419, 7.465, 5.152], [3.417, 8.828, 2.549], [6.405, 8.962, 2.481], [6.152, 6.675, 8.001], [0.55, 2.2, 5.563], [7.03, 7.147, 4.824], [5.094, 2.37, 0.365], [3.311, 2.791, 5.344], [8.686, 5.835, 6.499], [9.79, 0.967, 8.031], [9.83, 7.819, 0.197], [5.876, 1.766, 6.137], [2.448, 5.603, 3.858], [8.462, 4.604, 3.935], [8.581, 3.338, 6.807], [4.331, 7.633, 4.878], [9.817, 4.974, 9.102], [4.648, 0.118, 4.307], [1.566, 9.096, 7.337], [2.475, 6.289, 6.692], [9.746, 2.472, 0.082], [0.529, 3.758, 2.537], [6.868, 2.128, 3.34], [3.432, 4.069, 2.312], [6.832, 6.801, 0.656]]}}, "run_times": ["melt and quench on the learned potential PET-MAD-S 1.6 (with VASP's single points, to correct its pressure), 6 runs (97 to 104 atoms): 5,908 to 11,233 s each on 4 vCPUs (AMD EPYC).", "r²SCAN+rVV10 relaxation in VASP, 6 runs (97 to 104 atoms): 244 to 436 s each on 16 vCPUs (AMD EPYC, Intel Xeon).", "r²SCAN response to a field in VASP, 4 runs (97 to 104 atoms): 385 to 1,206 s each on 16 vCPUs (AMD EPYC, Intel Xeon).", "r²SCAN+rVV10 force constants in VASP, 4 runs (97 to 104 atoms): 518 to 547 s each on 16 vCPUs (AMD EPYC).", "r²SCAN+rVV10 elastic constants in VASP, 6 runs (97 to 104 atoms): 432 to 785 s each on 16 vCPUs (AMD EPYC, Intel Xeon).", "HSE06 levels in VASP, 4 runs (97 to 104 atoms): 72 to 151 s each on 16 vCPUs (AMD EPYC, Intel Xeon).", "r²SCAN optical spectrum in VASP, 4 runs (97 to 104 atoms): 232 to 619 s each on 16 vCPUs (AMD EPYC, Intel Xeon)."]}